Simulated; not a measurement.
{"formula": "CaAl9ZrO15(BO3)", "space_group": "P6_3/m", "property": "relaxed structure and formation energy", "method": {"name": "r²SCAN", "program": "dft", "known_error": "On oxides and halides in our tests, it missed measured formation enthalpies by 0.07 eV per atom and volumes by 1% on average. Its competing phases and elements may have used one too. Put on one zero, their energies agreed within 0.13 meV per atom in nine of ten, but about one magnetic run in fifty ended in another state."}, "notes": ["A learned potential took the relaxation's first steps, and DFT finished it. No distortion of lower symmetry was looked for, except any that an order of spins or orbitals brings, so the crystal may be unstable against one.", "The hull is built from a list of measured and predicted phases of these elements, in the same method. Most of those were relaxed by a learned potential and then loosely by DFT, which in a few left the potential's cell as it was.", "In our tests the cohesive energies of 22 transition metals missed by 0.4 eV per atom on average, and a compound carries its elements' errors in proportion.", "A label such as Al1 counts that element's sites, in the structure's order.", "The relaxed crystal is itself among the listed phases, one from the Materials Project.", "The gap in r²SCAN is typically 20 to 30% too narrow, by our tests."], "caution": "Some of these results are doubtful; see the notes after them.", "structure": {"cell": {"a": 8.723, "c": 8.463}, "sites": [["Ca", "2b", 0, 0, 0], ["Al", "6h", 0.005, 0.3371, 0.25], ["Al", "12i", 0.0182, 0.3614, 0.5782], ["Zr", "2c", "1/3", "2/3", 0.25], ["B", "2d", "2/3", "1/3", 0.25], ["O", "6h", 0.1098, 0.781, 0.25], ["O", "6h", 0.5525, 0.3987, 0.25], ["O", "12i", 0.1071, 0.8071, 0.5821], ["O", "12i", 0.118, 0.5229, 0.0927]], "relaxed_in": "r²SCAN", "before_relaxation": {"source": "a calculated one from the Materials Project", "space_group": "P6_3", "cell": {"a": 8.802, "c": 8.552}, "sites": [["Ca", "2a", 0, 0, 0], ["Al", "6c", 0.0043, 0.3367, 0.244], ["Al", "6c", 0.0173, 0.3606, 0.5719], ["Al", "6c", 0.0179, 0.361, 0.9156], ["Zr", "2b", "1/3", "2/3", 0.244], ["B", "2b", "1/3", "2/3", 0.744], ["O", "6c", 0.1072, 0.8071, 0.9119], ["O", "6c", 0.1067, 0.8077, 0.5764], ["O", "6c", 0.1098, 0.7814, 0.2439], ["O", "6c", 0.1175, 0.5228, 0.0864], ["O", "6c", 0.1177, 0.523, 0.4016], ["O", "6c", 0.1537, 0.5527, 0.7441]]}}, "values": {"formation_energy_eV_per_atom": -3.326, "energy_above_hull_meV_per_atom": 0, "cohesive_energy_eV_per_atom": 6.57, "band_gap_eV": 5.46, "density_g_per_cm3": 4.01, "volume_Å3_per_atom": 9.3, "magnetic_order": "none", "dimensions_of_bonding": 3, "is_polar": false, "nearest_neighbours_Å": {"B–O": 1.37, "Al–O": 1.82, "Zr–O": 2.13, "Ca–O": 2.4}, "neighbours": {"Ca": "6 O at 2.40 Å", "Al1 and Al2": "6 O at 1.82 to 2.08 Å [AlO₆ octahedron, uneven bonds, angles 78 to 102°]", "Zr": "9 O (6 at 2.13 and 3 at 2.60 Å)", "B": "3 O at 1.37 Å", "O1": "3 Al (2 at 1.88 and 1 at 1.90 Å) and 1 Zr at 2.60 Å", "O2": "1 B at 1.37 Å and 3 Al (1 at 2.04 and 2 at 2.08 Å)", "O3": "3 Al (1 at 1.82, 1 at 1.85 and 1 at 1.89 Å) and 1 Ca at 2.40 Å", "O4": "3 Al (1 at 1.90, 1 at 1.91 and 1 at 1.94 Å) and 1 Zr at 2.13 Å"}, "shortest_distances_of_other_pairs_Å": {"Al–Al": 2.78, "Al–Zr": 2.87, "Ca–Al": 3.15}, "lowest_mixture_of_other_formulas": [{"formula": "Al2O3", "space_group": "R-3c", "share_of_atoms": 0.75, "formation_energy_eV_per_atom": -3.308, "structure_is_from": "the Materials Project"}, {"formula": "Ca2B2O5", "space_group": "P2_12_12_1", "share_of_atoms": 0.15, "formation_energy_eV_per_atom": -3.066, "structure_is_from": "the Materials Project"}, {"formula": "ZrO2", "space_group": "P2_1/c", "share_of_atoms": 0.1, "formation_energy_eV_per_atom": -3.742, "structure_is_from": "the Materials Project"}], "energy_above_that_mixture_meV_per_atom": -11}, "measured": ["Measured: density 4 g/cm³ (painite, single crystal).", "Measured: density 4.01 g/cm³ (painite, printed as specific gravity).", "Measured on CaZrAl9BO18 (P63): volume 9.29 Å³/atom (diffraction)."], "notes_on_the_results": {"notes": ["The crystal's relaxation began in space group P6_3 with 60 atoms in the primitive cell, and ended within 0.03 Å of the higher symmetry of space group P6_3/m.", "Through its 6 O, Ca shares edges with 6 Al, and corners with 6 Al. Through its 6 O, Al1 shares a face with 1 Zr, edges with 4 Al, and corners with 2 Ca, 4 Al (Al–O–Al 125 to 129°) and 1 B. Through its 6 O, Al2 shares edges with 1 Ca, 4 Al and 1 Zr, and corners with 4 Al (Al–O–Al 125 to 129°), 1 Zr and 1 B. Through its 9 O, Zr shares faces with 3 Al, edges with 6 Al, and corners with 6 Al. Through its 3 O, B shares corners with 9 Al.", "The formation energy is relative to fcc Ca, fcc Al, ω-Zr (lower in r²SCAN than its usual form), α-rhombohedral B and O₂ molecules.", "No other structure of this formula was found to lie lower.", "No moments survive from a start with parallel spins.", "Whether the band gap is direct is left open, since the calculated cell is nearly 3 copies of a smaller one, whose bands it folds together."]}, "run_times": {"relaxation_and_ground_state": ["The learned potential PET-MAD, first guess at the structure, which DFT may not use (60 atoms): 23 s on 4 vCPUs (AMD EPYC).", "r²SCAN single point, 2 runs (60 atoms): 61 s (3×3×3 k-mesh, spin-polarised) and 1.9 min (5×5×5 k-mesh) on 4 vCPUs.", "r²SCAN relaxation (60 atoms, 3×3×3 k-mesh, 7 steps): 84 s on 4 vCPUs (Intel Xeon Platinum 8488C).", "r²SCAN single point with band energies, 3 runs (60 atoms, 3×3×3 k-mesh): from 34 s (bands at 21 k-points) to 3.6 min (bands at 32 k-points) on 4 vCPUs, summing to 5.1 min.", "Together these used 39 vCPU-minutes."]}}